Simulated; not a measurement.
{"formula": "La2PSe", "space_group": "R-3m", "property": "Bader charges", "method": {"name": "r²SCAN+rVV10, with Bader's analysis of the density", "program": "our DFT code", "known_error": "In our tests on over 100 crystals, our DFT code's and VASP's mean charges of an element differed by 0.01 e in the median, and by about 0.3 e at most, in perchlorates, where our DFT code's match a calculation with all the electrons."}, "notes": ["A Bader charge is not an oxidation state: in a salt it's usually smaller, and in an alloy it also counts how the atoms share the space.", "Our own script averages the atoms' charges, and gives any maximum of the density on a bond between two like atoms of a non-metal or metalloid to those atoms.", "Electrons between the atoms, as in an electride, count as an atom's unless the density has a maximum there."], "values": {"mean_charges_e": {"La": 1.64, "P": -1.85, "Se": -1.42}, "mean_basin_volumes_Å3": {"La": 22.8, "P": 32.1, "Se": 33.7}}, "structure": {"cell": {"a": 4.269, "c": 21.189}, "sites": [["La", "6c", 0, 0, 0.2553], ["P", "3a", 0, 0, 0], ["Se", "3b", 0, 0, 0.5]], "relaxed_in": "r²SCAN+rVV10", "starting_structure": "a calculated one from the Alexandria database"}, "ground_state": {"method": "r²SCAN+rVV10", "program": "our DFT code", "energy_above_hull_meV_per_atom": 0, "magnetic_order": "none"}, "run_times": {"this_property": ["Our DFT code, r²SCAN+rVV10 single point with Bader charges (4 atoms, 2,048 k-points): 21 s on 4 vCPUs (AMD EPYC)."]}}